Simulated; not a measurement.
{"formula": "La2Pd3ZnSb4", "space_group": "P-4m2", "property": "relaxed structure and formation energy", "method": {"name": "r²SCAN", "program": "dft", "known_error": "On compounds other than oxides and halides in our tests, it missed measured formation enthalpies by 0.06 eV per atom and volumes by 1.6% on average. Its competing phases and elements may have used any of our builds. Put on one zero, their energies agreed within 0.13 meV per atom in nine of ten, but about one magnetic run in fifty ended in another state."}, "notes": ["A learned potential took the relaxation's first steps, and DFT finished it. No distortion of lower symmetry was looked for, except any that an order of spins or orbitals brings, so the crystal may be unstable against one.", "The values with spin–orbit coupling rest on a further run, with no atom moved. All the others leave it out.", "The hull is built from a list of measured and predicted phases of these elements, in the same method. Most of those were relaxed by a learned potential and then loosely by DFT, which in a few left the potential's cell as it was.", "In our tests the cohesive energies of 22 transition metals missed by 0.4 eV per atom on average, and a compound carries its elements' errors in proportion.", "The states at the Fermi level are averaged over about 0.1 eV.", "A label such as Pd1 counts that element's sites, in the structure's order.", "Our list of phases has no other structure of this formula, so none was compared."], "structure": {"cell": {"a": 4.556, "c": 11.14}, "sites": [["La", "2g", 0, 0.5, 0.2443], ["Pd", "1a", 0, 0, 0], ["Pd", "2g", 0, 0.5, 0.6323], ["Zn", "1b", 0.5, 0.5, 0], ["Sb", "1c", 0.5, 0.5, 0.5], ["Sb", "1d", 0, 0, 0.5], ["Sb", "2g", 0, 0.5, 0.8658]], "relaxed_in": "r²SCAN", "before_relaxation": {"source": "a calculated one from the Alexandria database", "space_group": "P-4m2", "cell": {"a": 4.631, "c": 10.946}, "sites": [["La", "2g", 0, 0.5, 0.2437], ["Pd", "1a", 0, 0, 0], ["Pd", "2g", 0, 0.5, 0.6289], ["Zn", "1b", 0.5, 0.5, 0], ["Sb", "1c", 0.5, 0.5, 0.5], ["Sb", "1d", 0, 0, 0.5], ["Sb", "2g", 0, 0.5, 0.8671]]}}, "values": {"formation_energy_eV_per_atom": -0.847, "energy_above_hull_meV_per_atom": 69, "cohesive_energy_eV_per_atom": 4.03, "band_gap_eV": 0.0, "states_at_fermi_level_per_eV_per_atom": 0.27, "unenhanced_sommerfeld_coefficient_mJ_per_K2_per_mol_of_atoms": 0.63, "density_g_per_cm3": 8.26, "volume_Å3_per_atom": 23.12, "magnetic_order": "none", "formation_energy_with_spin_orbit_eV_per_atom": -0.842, "band_gap_with_spin_orbit_eV": 0.0, "states_at_fermi_level_with_spin_orbit_per_eV_per_atom": 0.27, "dimensions_of_bonding": 3, "is_polar": false, "nearest_neighbours_Å": {"Pd–Sb": 2.6, "Zn–Sb": 2.72, "La–Sb": 3.45}, "neighbours": {"La": "8 Sb (4 at 3.45 and 4 at 3.65 Å), 6 Pd (4 at 3.50 and 2 at 3.55 Å) and 2 Zn at 3.55 Å [1 more Sb at 4.22 Å]", "Pd1": "4 Sb at 2.72 Å, 4 Zn at 3.22 Å and 4 La at 3.55 Å", "Pd2": "5 Sb (1 at 2.60 and 4 at 2.71 Å) and 4 La at 3.50 Å", "Zn": "4 Sb at 2.72 Å, 4 Pd at 3.22 Å and 4 La at 3.55 Å", "Sb1 and Sb2": "4 Pd at 2.71 Å, 4 Sb at 3.22 Å and 4 La at 3.65 Å [distorted cuboctahedron]", "Sb3": "3 Pd (1 at 2.60 and 2 at 2.72 Å), 2 Zn at 2.72 Å and 4 La at 3.45 Å"}, "lowest_mixture_of_other_formulas": [{"formula": "LaPd2Sb2", "space_group": "P4/nmm", "share_of_atoms": 0.333, "formation_energy_eV_per_atom": -0.955, "structure_is_from": "the Materials Project"}, {"formula": "LaSb", "space_group": "Fm-3m", "share_of_atoms": 0.267, "formation_energy_eV_per_atom": -1.534, "structure_is_from": "the Materials Project"}, {"formula": "PdSb2", "space_group": "Pa-3", "share_of_atoms": 0.2, "formation_energy_eV_per_atom": -0.344, "structure_is_from": "the Materials Project"}, {"formula": "PdZn", "space_group": "P4/mmm", "share_of_atoms": 0.2, "formation_energy_eV_per_atom": -0.596, "structure_is_from": "the Materials Project"}], "energy_above_that_mixture_meV_per_atom": 69}, "notes_on_the_results": {"notes": ["The formation energy is relative to double hcp La, fcc Pd (ferromagnetic in r²SCAN, unlike the real metal; the moments lower that metal by about 10 meV per Pd atom), hcp Zn and rhombohedral Sb.", "No lower state came from starting with parallel spins.", "It has no gap, as the valence and conduction bands overlap, by at least 0.56 eV.", "With spin–orbit coupling it has no gap, as the valence and conduction bands overlap by at least 0.44 eV. Without it there is none, as they overlap by at least 0.56 eV. The two overlaps come from different k-points, so a change in them needn't all be the coupling's."]}, "run_times": {"relaxation_and_ground_state": ["The learned potential PET-MAD, first guess at the structure, which DFT may not use (10 atoms): 11 s on 4 vCPUs (Intel Xeon).", "r²SCAN single point, 5 runs (10 atoms): from 13 s (128 k-points, light settings) to 21 s (128 k-points, spin-polarised, light settings) on 4 vCPUs (AMD EPYC), summing to 92 s.", "r²SCAN relaxation (10 atoms, 192 k-points, 7 steps): 17 s on 16 vCPUs (AMD EPYC).", "r²SCAN single point with band energies, 2 runs (10 atoms, 196 k-points): 14 s (bands at 111 k-points) and 22 s (bands at 326 k-points) on 16 vCPUs (AMD EPYC).", "r²SCAN single point with band energies, 2 runs (10 atoms, 196 k-points): 18 s (bands at 10 k-points) and 26 s (bands at 27 k-points) on 4 vCPUs (AMD EPYC).", "r²SCAN single point with density of states (10 atoms, 147 k-points, 1,176-point k-mesh for the density of states): 14 s on 16 vCPUs (AMD EPYC).", "r²SCAN+SOC single point with density of states (10 atoms, 147 k-points, 1,176-point k-mesh for the density of states): 45 s on 16 vCPUs (AMD EPYC).", "r²SCAN+SOC single point with band energies (10 atoms, 147 k-points, bands at 13 k-points): 22 s on 16 vCPUs (AMD EPYC).", "Together these used 46 vCPU-minutes."]}}